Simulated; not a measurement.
{"formula": "ZnBeGe2N4", "space_group": "I-4", "property": "point defect", "of": {"defect": "C on N's site"}, "method": {"name": "r²SCAN supercell at one k-point, searched from several starting structures in PBEsol, corrected for its size, and set against HSE06's band edges", "program": "VASP 6.6.1, with our DFT code for the band edges and the permittivity, and pydefect 0.10.1 for the correction", "known_error": "Twenty-four acceptors' levels were 0.26 eV from measured ones on average, and mostly too deep; formation energies were 0.5 eV off for Schottky and Frenkel pairs, nearly all in halides, and a like calculation of neutral oxygen vacancies was 0.8 eV off."}, "notes": ["Charges from +1 to −1 were calculated, in a supercell of 80 atoms whose images lie 9.7 Å apart. There, at one mean-value k-point, away from Γ, VASP relaxed eight defect structures with PBEsol, and then, with r²SCAN, the best at each charge that the defect held. A relaxation stops, often at its first step in the second functional, once it is predicted to gain under 4 meV more in the first or 8 meV in the second, and that gain is counted. One that runs out of steps may have up to 50 meV left. The size correction (after Kumagai and Oba) uses a static permittivity of 9.7 to 9.8 by axis.", "The remaining notes are on the crystal's structure and ground state.", "The gap in r²SCAN is typically 20 to 30% too narrow, by our tests."], "caution": "Some of these results are doubtful; see the notes after them.", "structure": {"cell": {"a": 4.352, "c": 8.648}, "sites": [["Zn", "2a", 0, 0, 0], ["Be", "2c", 0, 0.5, 0.25], ["Ge", "2b", 0, 0, 0.5], ["Ge", "2d", 0, 0.5, 0.75], ["N", "8g", 0.2286, 0.2429, 0.3658]], "relaxed_in": "r²SCAN", "starting_structure": "a calculated one from the Open Quantum Materials Database"}, "values": {"host_band_gap_eV": 3.83, "stable_charges": [0, -1], "further_charges_may_be_stable": true, "transition_levels": [{"charges": "0/-1", "above_valence_band_eV": 1.6, "below_conduction_band_eV": 2.22}], "formation_energy_with_fermi_level_at_valence_band_top_eV": {"0": 2.79, "-1": 4.4}, "formation_energy_with_fermi_level_in_mid_gap_eV": 2.48, "growth_for_these_energies": {"chemical_potentials_from_elements_at_0_K_eV": {"C": 0.0, "N": -0.67}, "in_equilibrium_with": ["the phases into which the crystal would decompose, in its place", "elemental C", "elemental Ge", "elemental Zn", "solid ZnGeN₂ from the Materials Project"]}, "unpaired_electrons": {"0": 1, "-1": 0}, "capture_of_a_carrier": {"charge_before": 0, "captures": "electron", "zero_phonon_line_eV": 2.22, "relaxation_energy_eV": 0.59, "mean_phonon_energy_meV": 72, "huang_rhys_factor": 8.3, "classical_barrier_to_nonradiative_capture_eV": 1.12, "emission_peak_if_radiative_eV": 1.63, "emission_width_at_300_K_eV": 0.52}}, "ground_state": {"method": "r²SCAN", "program": "our DFT code", "energy_above_hull_meV_per_atom": 38, "magnetic_order": "none"}, "notes_on_the_results": {"notes": ["Aligned by the mean electrostatic potential, HSE06's valence-band top lies 0.63 eV below r²SCAN's, and its conduction-band bottom 0.23 eV above r²SCAN's, whose gap is 2.96 eV with the supercell's settings. Unless it is said below, a deep level stays put while those edges move, so its depth changes by that edge's shift.", "It isn't clear whether one of its orbitals shifts with a band edge from r²SCAN to HSE06, which leaves its donor level (between 3.42 and 3.82 eV below the conduction-band bottom) unsettled.", "At a charge of −1, it has 1 Be at 1.78 Å, 2 Ge at 1.87 Å and 1 Zn at 1.95 Å, where N had 1 Be at 1.80 Å, 2 Ge at 1.87 Å and 1 Zn at 2.00 Å. At a charge of 0, with one unpaired electron and 45% of the atoms' spin on one C, it has 1 Be at 1.83 Å, 2 Ge at 1.91 Å and 1 Zn at 2.07 Å, where N had 1 Be at 1.80 Å, 2 Ge at 1.87 Å and 1 Zn at 2.00 Å. At a charge of +1, it has 1 Be at 1.83 Å, 2 Ge at 1.90 to 1.93 Å and 1 Zn at 2.10 Å, where N had 1 Be at 1.80 Å, 2 Ge at 1.87 Å and 1 Zn at 2.00 Å.", "By these energies the crystal can't form from N₂ at 1000 K and 1 bar (−1.03 eV for N), so, of the growths that its competing phases allow, the one that needs the least of that gas is taken, whether or not it is the best. These energies put the crystal 38 meV per atom above its competing phases of other formulas, so it is taken as level with them, which narrows the chemical potentials' range or fixes them.", "At a charge of 0 the defect can capture an electron from the conduction-band bottom, which frees 2.22 eV. The atoms then move, by 1.3 amu^½ Å in mass-weighted distance, and give 0.59 eV to phonons, so the emission peaks at 1.63 eV. Of that relaxation, 0.18 eV is the correction for the cell's size, mostly for the ions' polarisation beyond it. The motion and its forces are only those within the cell. By the forces that set off that motion, the phonons' mean energy is 72 meV, and so the Huang–Rhys factor is 8.3. That makes the band 0.49 eV wide at half its height in the cold, and 0.52 eV at 300 K. The two states' parabolas cross 1.1 eV up, which is the classical barrier to capture without light. Any error in HSE06's gap passes into these energies. Stiff modes rule the phonons' mean energy, so the Huang–Rhys factor is a lower bound. In our tests in GaN, this method's emission peaks were 0.15 to 0.9 eV too low.", "The energy at a charge of +1 turns on whether one of its orbitals shifts with a band edge from r²SCAN to HSE06, so neither that nor its levels are settled. Whether a charge more positive than 0 is stable isn't known, since that turns on an energy that this method can't give.", "These numbers aren't settled, and are only for information. With the Fermi level at the valence-band top, the formation energy came out at 2.39 eV at a charge of +1. Counted from the valence-band top, the runs put the level (+1/0) at 0.41 eV.", "Only the nearest neighbours are listed, so longer bonds may be left out. HSE06 often makes so wide a gap too narrow, by a few tenths of an eV or, in the widest, by over 2 eV, so levels may lie further from one edge or both than is given, and one just inside the true gap may be missed. The edges' error also passes into the formation energies of charged states, and of those with a shallow or localised carrier."]}, "run_times": {"this_property": ["Our DFT code, r²SCAN single point (8 atoms, 128 k-points): 4 s on 4 vCPUs (AMD EPYC 9R45).", "Our DFT code, HSE06 single point (8 atoms, 128 k-points): 15 s on 16 vCPUs (AMD EPYC).", "Our DFT code, r²SCAN single point with band energies (8 atoms, 245 k-points, bands at 4 k-points): 8 s on 4 vCPUs (AMD EPYC).", "Our DFT code, r²SCAN DFPT Γ-point phonons, permittivity and Born charges with their ground state (8 atoms, 6×6×6 k-mesh, further k-points of its own for the field's response): 18 s on 16 vCPUs (AMD EPYC).", "pydefect, finite-size charge corrections, 15 runs: 2 to 4 s each on 4 vCPUs (AMD EPYC), summing to 38 s.", "Its runs, timed or not, include those on the perfect crystal, and any on an element, but not those behind its hull of competing phases."]}}